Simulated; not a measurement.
{"material": "amorphous SiO₂/largely crystalline HfO₂ with an oxide layer of 75% B and 25% Ti", "family": "dipole layers between amorphous silica and largely crystalline hafnia", "design": {"dopant": "B", "codopant": "Ti", "share": 25}, "added_cations_1e14_per_cm2": {"B": 5.44, "Ti": 1.81}, "method": "Learned potentials made this structure. NEP89 quenched the two films, and PET-MAD relaxed them, and then, with every mass set to 25 u, melted the middle of the stack at 5000 K, held it at 3200 K for 4.5 ps, cooled it to 1400 K in 9 ps and then to 100 K, and relaxed it. r²SCAN at 500 eV (PAW, Γ point, dipole correction) then relaxed it for up to 12 steps, towards 0.12 eV/Å. Atoms tagged 0 stayed where the potentials put them, and those tagged 2 moved as one body. The undoped stacks' and crystalline oxides' values were calculated beforehand in the DFT code, with the same PAW files. A threshold shift is the vacuum step of a blank, which is the same stack with a layer of HfO₂, less this stack's.", "check_against_measurements": "This method missed its check: for six elements, differences between mean shifts were 0.32 V off, where 0.25 was allowed and predicting no change gives 0.44. That supports a large change's direction, and not its size. The other quantities are unchecked. No measured shift was compared for B. Measured with Ti alone, in other stacks: about +0.25 V for 1 nm of its oxide (Maeng et al., Applied Physics Letters 96, 082905, 2010).", "limits": "There is no silicon channel, gate metal or fixed charge, and the layer was put at the interface by hand. The potentials have no explicit long-range electrostatics. PET-MAD's energies favour large dipoles more than r²SCAN's do, so it probably exaggerates differences between layers. The slab's free faces can set its gap. The melt's height is fixed by an assumed volume for each oxide, which the added thickness mostly repeats.", "note": "This is one small glass. Its step scatters from glass to glass by 0.6 to 1.2 V, depending on the layer, so only the mean of many is a prediction. A state's shares are as the DFT code divides it among the atoms, and another division would give other shares.", "zero_of_the_shifts": "The blank only adds HfO₂ to HfO₂, which should shift nothing, yet its vacuum step lies 0.26 ± 0.05 V from that of the stack with no layer, for an unknown cause. So the zero of these shifts is unsure by about that much, and those from the blank were mostly more negative than the measured ones. This layer's mean shift is negative from the blank and positive from the stack with no layer, so the calculation doesn't show which way it moves a threshold.", "threshold_shift_of_all_cells_V": {"mean": -0.088, "standard_error": 0.072, "cells": 128, "mean_from_the_stack_with_no_layer": 0.177}, "r2SCAN": {"vacuum_step_hafnia_less_silica_eV": -1.601, "slab_gap_eV": 3.536, "highest_filled_state_shares": {"O": 0.95, "Si": 0.0, "Hf": 0.05, "B": 0.0, "Ti": 0.0}, "lowest_empty_state_shares": {"O": 0.19, "Si": 0.0, "Hf": 0.05, "B": 0.0, "Ti": 0.75}, "threshold_shift_V": -0.305, "largest_force_left_eV_per_angstrom": 0.104, "dopants": {"B": {"effective_coordination_number": 2.97, "oxygen_bond_angstrom": 1.374, "share_of_its_oxygens_on_Si": 0.28, "share_of_its_oxygens_on_Hf": 0.67}, "Ti": {"effective_coordination_number": 4.31, "oxygen_bond_angstrom": 1.851, "share_of_its_oxygens_on_Si": 0.22, "share_of_its_oxygens_on_Hf": 0.67}}, "Si_O_Si_bridges": 41, "oxygens_on_one_Si": 14, "O_O_bonds": 0}, "structure_from_the_learned_potentials": {"cell_angstrom": [10.5, 10.5, 29.0], "elements": "O O O O O Si O Si O O O O Si O Si O Si O Si O O O O Si O Si Si Si O Si O O O Si O Si Si O Si Si O O Si O O Si O Si O O O O O O O Si Si O O O O Si O O O O O O Si O O Si O Hf O O O O Hf Hf O O Hf O O Hf O O Hf O Hf O O O O O Hf O Hf O O O O O O O Hf O O O Hf Hf Hf O O Hf O Hf Hf O O O Hf Hf Hf O O O O O O Hf Hf Hf O O Hf O O O O O O Hf O O B B O O Ti O B Ti B O O O O O B B O O O", "tags": "000101110101011001100000000101101110000000101101110011000101111110111101122221211211221121212222121122221221211221121212221111222112111211111212111111111111111111111", "positions_angstrom": [[1.98, 3.914, 8.071], [7.871, 2.614, 8.189], [5.545, 5.747, 6.693], [5.443, 8.244, 10.615], [4.013, 0.08, 6.113], [2.343, 1.507, 12.157], [3.901, 6.412, 9.53], [1.938, 4.37, 11.436], [9.98, 6.447, 5.311], [6.23, 3.245, 12.399], [4.756, 4.007, 8.461], [3.922, 1.826, 12.248], [0.583, 4.335, 8.801], [7.362, 9.682, 9.796], [3.926, 7.703, 10.532], [0.914, 9.46, 9.05], [7.845, 2.907, 6.574], [1.54, 2.914, 12.021], [2.24, 10.215, 9.576], [8.814, 4.104, 6.053], [8.344, 1.584, 5.738], [6.611, 7.559, 8.37], [1.002, 4.284, 5.657], [5.262, 9.753, 6.729], [1.362, 9.98, 6.537], [8.335, 0.04, 6.261], [10.143, 5.045, 6.152], [7.604, 0.17, 11.066], [5.351, 8.254, 6.105], [7.031, 4.344, 11.487], [8.026, 9.926, 12.459], [2.798, 0.661, 8.364], [9.994, 6.091, 14.618], [8.607, 6.075, 19.027], [1.872, 0.644, 13.458], [9.176, 7.733, 5.95], [5.084, 4.227, 6.891], [10.095, 8.07, 7.246], [2.203, 3.553, 6.483], [0.196, 9.522, 7.602], [6.27, 3.27, 6.323], [4.989, 9.603, 8.316], [5.505, 1.81, 12.547], [9.394, 0.018, 7.516], [8.699, 1.224, 10.456], [4.499, 4.907, 9.8], [2.123, 1.965, 6.178], [2.546, 6.795, 13.205], [6.186, 0.878, 11.404], [3.417, 4.213, 10.784], [6.756, 10.362, 6.6], [8.835, 9.25, 5.332], [3.429, 7.369, 12.004], [1.403, 7.861, 13.659], [10.26, 2.956, 8.973], [2.582, 0.539, 6.765], [6.294, 7.138, 6.823], [3.09, 8.935, 9.988], [7.734, 7.048, 6.142], [7.605, 1.603, 15.338], [8.154, 3.725, 10.497], [6.912, 8.501, 16.073], [3.306, 7.982, 17.631], [1.888, 5.407, 12.677], [1.992, 0.643, 10.848], [10.331, 5.324, 7.754], [5.635, 1.229, 14.048], [0.922, 4.911, 10.274], [8.763, 2.584, 9.544], [0.323, 7.843, 16.503], [3.7, 4.014, 6.075], [6.114, 8.815, 9.268], [7.261, 5.571, 18.328], [1.737, 7.409, 22.161], [5.234, 0.726, 23.689], [10.486, 1.039, 21.862], [5.233, 3.533, 23.627], [1.172, 0.391, 16.811], [8.737, 2.158, 22.156], [8.227, 2.696, 16.822], [8.966, 2.192, 19.923], [1.734, 0.726, 23.684], [2.8, 3.662, 16.04], [4.934, 5.048, 19.686], [5.238, 8.786, 23.635], [5.238, 7.41, 22.165], [2.126, 7.608, 19.936], [3.556, 3.046, 17.863], [3.487, 10.074, 23.26], [1.869, 5.458, 16.825], [10.488, 10.076, 23.258], [8.404, 10.382, 19.786], [3.486, 1.04, 21.869], [8.737, 5.973, 23.686], [5.232, 5.972, 23.689], [6.99, 8.818, 21.684], [10.436, 4.916, 16.175], [10.486, 6.292, 21.867], [4.873, 1.414, 18.152], [5.331, 7.807, 20.002], [1.735, 5.972, 23.682], [3.486, 6.293, 21.866], [1.733, 3.533, 23.622], [6.986, 6.294, 21.873], [9.938, 9.707, 15.098], [3.48, 3.562, 21.671], [10.484, 4.822, 23.251], [2.96, 0.108, 18.488], [10.486, 8.813, 21.68], [6.652, 2.789, 18.025], [6.612, 4.106, 19.624], [3.482, 4.823, 23.253], [5.235, 2.158, 22.16], [7.725, 9.152, 17.405], [5.624, 0.897, 16.413], [6.988, 10.076, 23.265], [7.087, 9.349, 14.653], [1.735, 2.158, 22.153], [7.025, 8.992, 19.521], [1.74, 8.784, 23.63], [8.735, 3.534, 23.625], [10.481, 3.564, 21.668], [0.073, 3.761, 19.591], [3.301, 3.937, 19.671], [1.435, 6.975, 18.14], [0.846, 9.393, 18.498], [6.984, 3.567, 21.674], [6.986, 1.043, 21.875], [8.738, 8.785, 23.638], [7.69, 7.132, 15.929], [3.182, 1.72, 15.6], [6.984, 4.823, 23.258], [9.838, 9.656, 17.032], [3.701, 8.84, 19.564], [8.45, 7.485, 19.833], [8.741, 0.727, 23.686], [7.864, 5.892, 14.342], [1.665, 2.553, 20.023], [1.646, 5.09, 19.368], [8.432, 4.335, 15.658], [5.345, 8.383, 16.501], [3.495, 8.816, 21.679], [8.788, 4.824, 20.075], [8.738, 7.412, 22.166], [0.976, 3.537, 15.31], [3.549, 6.533, 14.442], [8.839, 1.021, 19.222], [6.294, 1.204, 15.24], [9.102, 1.004, 17.842], [5.097, 2.432, 19.982], [10.36, 7.934, 14.591], [3.302, 9.341, 15.654], [3.988, 8.554, 16.523], [2.287, 0.315, 15.193], [4.605, 5.624, 14.569], [8.653, 7.916, 13.565], [9.993, 6.104, 18.159], [4.266, 4.372, 15.014], [5.868, 5.947, 14.318], [7.821, 5.326, 12.457], [1.705, 10.34, 17.984], [7.916, 9.094, 13.55], [5.903, 5.073, 10.573], [5.404, 10.203, 19.128], [9.976, 3.488, 17.66]]}, "structure_after_r2SCAN": {"cell_angstrom": [10.5, 10.5, 29.0], "elements": "O O O O O Si O Si O O O O Si O Si O Si O Si O O O O Si O Si Si Si O Si O O O Si O Si Si O Si Si O O Si O O Si O Si O O O O O O O Si Si O O O O Si O O O O O O Si O O Si O Hf O O O O Hf Hf O O Hf O O Hf O O Hf O Hf O O O O O Hf O Hf O O O O O O O Hf O O O Hf Hf Hf O O Hf O Hf Hf O O O Hf Hf Hf O O O O O O Hf Hf Hf O O Hf O O O O O O Hf O O B B O O Ti O B Ti B O O O O O B B O O O", "tags": "000101110101011001100000000101101110000000101101110011000101111110111101122221211211221121212222121122221221211221121212221111222112111211111212111111111111111111111", "positions_angstrom": [[1.98, 3.914, 8.071], [7.871, 2.614, 8.189], [5.545, 5.747, 6.693], [5.483, 8.308, 10.613], [4.013, 0.08, 6.113], [2.385, 1.613, 12.045], [3.947, 6.498, 9.468], [1.949, 4.482, 11.407], [9.98, 6.447, 5.311], [6.253, 3.298, 12.301], [4.756, 4.007, 8.461], [3.968, 1.896, 12.006], [0.583, 4.335, 8.801], [7.413, 9.699, 9.701], [3.971, 7.759, 10.512], [0.914, 9.46, 9.05], [7.845, 2.907, 6.574], [1.579, 3.012, 11.968], [2.221, 10.239, 9.577], [8.814, 4.104, 6.053], [8.344, 1.584, 5.738], [6.611, 7.559, 8.37], [1.002, 4.284, 5.657], [5.262, 9.753, 6.729], [1.362, 9.98, 6.537], [8.335, 0.04, 6.261], [10.143, 5.045, 6.152], [7.65, 0.205, 10.948], [5.351, 8.254, 6.105], [7.055, 4.402, 11.403], [8.08, 9.997, 12.337], [2.798, 0.661, 8.364], [10.097, 6.268, 14.556], [8.519, 6.25, 18.677], [2.031, 0.835, 13.432], [9.176, 7.733, 5.95], [5.084, 4.227, 6.891], [10.095, 8.07, 7.246], [2.203, 3.553, 6.483], [0.196, 9.522, 7.602], [6.27, 3.27, 6.323], [4.989, 9.603, 8.316], [5.537, 1.857, 12.364], [9.394, 0.018, 7.516], [8.77, 1.238, 10.399], [4.517, 4.981, 9.755], [2.123, 1.965, 6.178], [2.583, 6.881, 13.179], [6.235, 0.938, 11.23], [3.433, 4.354, 10.776], [6.756, 10.362, 6.6], [8.835, 9.25, 5.332], [3.516, 7.364, 11.982], [1.497, 8.002, 13.636], [10.26, 2.956, 8.973], [2.582, 0.539, 6.765], [6.294, 7.138, 6.823], [3.098, 9.001, 10.056], [7.734, 7.048, 6.142], [7.657, 1.741, 14.963], [8.184, 3.75, 10.459], [6.946, 8.59, 15.9], [3.273, 8.134, 17.397], [1.872, 5.513, 12.658], [1.911, 0.694, 10.822], [10.331, 5.324, 7.754], [5.609, 1.217, 13.849], [0.916, 4.972, 10.249], [8.776, 2.6, 9.519], [0.361, 8.149, 16.467], [3.7, 4.014, 6.075], [6.14, 8.834, 9.241], [7.191, 5.696, 17.966], [1.607, 7.625, 21.857], [5.104, 0.942, 23.384], [10.356, 1.255, 21.558], [5.103, 3.749, 23.322], [1.194, 0.591, 16.465], [8.608, 2.375, 21.852], [8.096, 2.835, 16.51], [8.82, 2.427, 19.633], [1.604, 0.942, 23.38], [2.955, 3.866, 15.742], [4.864, 5.277, 19.459], [5.108, 9.002, 23.33], [5.108, 7.626, 21.861], [1.948, 7.893, 19.604], [3.59, 3.391, 17.588], [3.358, 10.291, 22.956], [1.879, 5.519, 16.546], [10.358, 10.293, 22.954], [8.257, 10.612, 19.539], [3.356, 1.256, 21.564], [8.607, 6.19, 23.382], [5.102, 6.188, 23.384], [6.861, 9.034, 21.379], [10.505, 4.826, 15.868], [10.356, 6.508, 21.562], [4.797, 1.619, 17.722], [5.184, 8.059, 19.721], [1.605, 6.189, 23.378], [3.356, 6.509, 21.562], [1.603, 3.749, 23.317], [6.856, 6.51, 21.569], [9.821, 9.824, 14.932], [3.35, 3.779, 21.367], [10.354, 5.038, 22.946], [2.908, 0.41, 18.204], [10.356, 9.029, 21.376], [6.507, 3.019, 17.667], [6.511, 4.295, 19.313], [3.352, 5.039, 22.948], [5.105, 2.374, 21.855], [7.702, 9.332, 17.193], [5.854, 0.893, 16.205], [6.858, 10.292, 22.96], [7.076, 9.395, 14.461], [1.605, 2.374, 21.848], [6.896, 9.206, 19.224], [1.61, 9.0, 23.326], [8.605, 3.75, 23.321], [10.351, 3.78, 21.364], [-0.042, 3.99, 19.294], [3.244, 4.145, 19.396], [1.425, 7.026, 17.877], [0.641, 10.092, 18.443], [6.854, 3.783, 21.369], [6.857, 1.26, 21.57], [8.608, 9.001, 23.334], [7.823, 7.273, 15.81], [3.494, 1.85, 15.723], [6.855, 5.04, 22.953], [9.781, 9.91, 16.876], [3.572, 9.121, 19.279], [8.325, 7.663, 19.477], [8.611, 0.943, 23.381], [7.956, 6.072, 14.172], [1.55, 2.785, 19.715], [1.579, 5.301, 19.134], [8.496, 4.42, 15.325], [5.396, 8.386, 16.363], [3.365, 9.032, 21.374], [8.666, 5.038, 19.784], [8.608, 7.628, 21.862], [1.16, 3.534, 15.014], [3.582, 6.565, 14.417], [8.688, 1.241, 18.958], [6.38, 1.23, 14.976], [8.927, 1.213, 17.571], [4.988, 2.635, 19.664], [10.41, 8.104, 14.527], [3.464, 9.468, 15.435], [4.053, 8.634, 16.332], [2.533, 0.501, 15.114], [4.739, 5.752, 14.406], [8.729, 8.002, 13.413], [9.96, 6.169, 17.874], [4.507, 4.435, 14.721], [5.954, 6.231, 14.181], [7.853, 5.405, 12.34], [1.602, 10.758, 17.778], [7.966, 9.165, 13.409], [5.935, 5.145, 10.5], [5.296, 10.421, 18.782], [9.914, 3.557, 17.369]]}, "run_times": ["melt and quench of 2 cells with the learned potential PET-MAD, 64 runs (165 atoms): 2,406 to 5,073 s each on 4 vCPUs (AMD EPYC, Intel Xeon).", "r²SCAN relaxation, 128 runs (165 atoms): 118 to 1,093 s each on 16 vCPUs (AMD EPYC, Intel Xeon).", "HSE06 single point, 4 runs (165 atoms): 463 to 652 s each on 16 vCPUs (AMD EPYC, Intel Xeon)."]}